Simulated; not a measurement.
{"formula": "Ti3CoAl2C", "space_group": "Fd-3m", "property": "relaxed structure and formation energy", "method": {"name": "r²SCAN", "program": "dft", "known_error": "On alloys and other crystals with few anions or none in our tests, it missed measured formation enthalpies by 0.05 eV per atom and volumes by 1.5% on average. Its competing phases and elements may have used any of our builds. Put on one zero, their energies agreed within 0.13 meV per atom in nine of ten, but about one magnetic run in fifty ended in another state."}, "notes": ["A learned potential took the relaxation's first steps, and DFT finished it. No distortion of lower symmetry was looked for, except any that an order of spins or orbitals brings, so the crystal may be unstable against one.", "The hull is built from a list of measured and predicted phases of these elements, in the same method. Most of those were relaxed by a learned potential and then loosely by DFT, which in a few left the potential's cell as it was.", "In our tests the cohesive energies of 22 transition metals missed by 0.4 eV per atom on average, and a compound carries its elements' errors in proportion.", "The states at the Fermi level are averaged over about 0.1 eV.", "Our list of phases has no other structure of this formula, so none was compared.", "r²SCAN puts the magnetic metals Cr, Fe and Co too low in energy beside many of their compounds, so one that has been made can seem unstable, most of all where that element is among its competing phases. In our tests, the formation energies of CoSb, Co₂P, Zr₂Co, HfCo₂, FeGe, FeSi and Cr₃Si lay about 0.1 to 0.2 eV per atom above measured ones, but those of Pt's alloys with Cr or Fe (CrPt₃, FePt, FePt₃ and Fe₃Pt) lay about as far below."], "structure": {"origin_choice": 2, "cell": {"a": 11.377}, "sites": [["Ti", "48f", 0.4303, 0.125, 0.125], ["Co", "16c", 0, 0, 0], ["Al", "32e", 0.2074, 0.2074, 0.2074], ["C", "16d", 0.5, 0.5, 0.5]], "relaxed_in": "r²SCAN", "before_relaxation": {"source": "a guess, made by putting other elements into another crystal's structure, and relaxing or resizing it with learned potentials", "space_group": "Fd-3m", "origin_choice": 2, "cell": {"a": 11.384}, "sites": [["Ti", "48f", 0.4322, 0.125, 0.125], ["Co", "16c", 0, 0, 0], ["Al", "32e", 0.207, 0.207, 0.207], ["C", "16d", 0.5, 0.5, 0.5]]}}, "values": {"formation_energy_eV_per_atom": -0.673, "energy_above_hull_meV_per_atom": 16, "cohesive_energy_eV_per_atom": 5.47, "band_gap_eV": 0.0, "states_at_fermi_level_per_eV_per_atom": 0.97, "unenhanced_sommerfeld_coefficient_mJ_per_K2_per_mol_of_atoms": 2.28, "density_g_per_cm3": 4.84, "volume_Å3_per_atom": 13.15, "magnetic_order": "none", "dimensions_of_bonding": 3, "is_polar": false, "nearest_neighbours_Å": {"Ti–C": 2.16, "Co–Al": 2.46}, "neighbours": {"Ti": "2 C at 2.16 Å (137° apart), 4 Al (2 at 2.71 and 2 at 2.86 Å), 2 Co at 2.87 Å and 8 Ti (4 at 2.98 and 4 at 3.13 Å)", "Co": "6 Al at 2.46 Å and 6 Ti at 2.87 Å [icosahedron]", "Al": "3 Co at 2.46 Å, 3 Al at 2.65 Å and 6 Ti (3 at 2.71 and 3 at 2.86 Å) [icosahedron]", "C": "6 Ti at 2.16 Å [CTi₆ octahedron]"}, "lowest_mixture_of_other_formulas": [{"formula": "Ti2AlC", "space_group": "P6_3/mmc", "share_of_atoms": 0.571, "formation_energy_eV_per_atom": -0.792, "structure_is_from": "the Materials Project"}, {"formula": "Co2TiAl", "space_group": "Fm-3m", "share_of_atoms": 0.286, "formation_energy_eV_per_atom": -0.604, "structure_is_from": "the Materials Project"}, {"formula": "TiAl", "space_group": "P4/mmm", "share_of_atoms": 0.143, "formation_energy_eV_per_atom": -0.444, "structure_is_from": "the Materials Project"}], "energy_above_that_mixture_meV_per_atom": 16}, "notes_on_the_results": {"notes": ["The formation energy is relative to ω-Ti (lower in r²SCAN than its usual form), ferromagnetic fcc Co (lower in r²SCAN than its usual form), fcc Al and graphite.", "The relaxed crystal is itself among the listed phases, one built by analogy with a form of Ti₃NiAl₂C.", "No lower state came from starting with parallel or opposed spins."]}, "run_times": {"relaxation_and_ground_state": ["The learned potential PET-OMat, first guess at the structure, which DFT may not use (28 atoms): 10 s on 4 vCPUs (AMD EPYC).", "r²SCAN single point, 4 runs (28 atoms): from 12 s (3×3×3 k-mesh, spin-polarised) to 24 s (6×6×6 k-mesh) on 4 vCPUs (AMD EPYC), summing to 65 s.", "r²SCAN single point, 16 runs (spin-polarised, light settings): from 10 s (28 atoms, 5×5×5 k-mesh) to 89 s (56 atoms, 64 k-points) on 16 vCPUs, summing to 8.5 min.", "r²SCAN relaxation (28 atoms, 5×5×5 k-mesh, 6 steps): 12 s on 16 vCPUs (AMD EPYC).", "r²SCAN single point with band energies (28 atoms, 5×5×5 k-mesh, bands at 29 k-points): 10 s on 16 vCPUs (AMD EPYC).", "Together these used 2.5 vCPU-hours."]}}